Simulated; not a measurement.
{"subject": "Diffusion of one Mg adatom on bare θ-TaN(0001), ending in Ta", "series": ["Adatoms on bare θ-TaN(0001), ending in Ta, in which the adatom changes", "Mg adatoms on bare faces of compounds and semiconductors, in which the substrate changes"], "substrate": "The cell has Ta₄₈N₃₆ and one adatom, in 10.15 × 10.15 Å at 120°, and is 24.1 Å high. The slab was cut from the bulk crystal, with 7 atomic layers, and Ta outermost on both sides. The lowest 3 are held at the bulk's places. Its lattice constants are r²SCAN+rVV10's. θ-TaN has the structure of WC, and isn't the usual hexagonal phase, ε. Barrier films are mostly cubic or amorphous. The clean slab was relaxed in each semilocal method, also from one random shake, which found nothing lower by over 0.02 eV.", "method": {"rev-vdW-DF2": "Plane-wave PAW in the DFT code, with a cutoff of 510 eV (the middle of a smooth one), 3 × 3 k-points centred on Γ, Gaussian smearing of 0.15 eV extrapolated to zero, and a dipole correction. Sites and saddles were run without spin, unless a test of each found a lower magnetic state. Each site and saddle is converged to 0.03 eV/Å on DFT's own forces, and each saddle's DFT curvature along its path is negative or nearly zero, unless a doubt says otherwise. Forces had an SCF tolerance of 1e-6 eV an atom, which is looser than the default. Each energy had the default, and the program's search for lower electronic states. In a magnetic slab that search keeps the order of the slab's moments.", "r²SCAN+rVV10": "Converged in the same way in the same cell, with a cutoff of 510 eV. Its points began at rev-vdW-DF2's, and it had no search of its own for other sites or paths.", "RPBE": "Converged in the same way in the same cell, with a cutoff of 510 eV. Its points began at rev-vdW-DF2's, and it had no search of its own for other sites or paths.", "search": "The learned potential PET-MAD-S v1.6.0 and then PET-OMAD-S v1.0.0, corrected to this case's 15 rev-vdW-DF2 points, proposed the structures. From 6 unlike places it found 2 sites and traced 2 paths between sites. Exchange with the surface's atoms isn't covered. Every energy here is DFT's, but which sites a saddle joins, and the stability of each point in other directions, rest on that corrected potential.", "left_out": "The energies have no zero-point or thermal part, and no spin–orbit coupling. The cell is neutral, and the surface has no defects but those named."}, "known_errors": ["Against 87 measured barriers on flat faces, mostly of metals, r²SCAN+rVV10's median error is 26% (0.08 eV), more often too high than too low, which misses our mark of 20%. Between cases that share an adatom or a substrate and differ by over 0.1 eV, it has the right order in 169 of 186 pairs, with a mean error of 47% of the mean difference. The measurements have errors too, and those of different laboratories sometimes differ severalfold. Only 9 of them aren't on metals (Ge(001), Si(001), TiO2(110), graphene), and there the median error is 31% (0.09 eV), or 26% in PBEsol.", "Against 26 measured adsorption energies of metal atoms, nearly all on metals, r²SCAN+rVV10's median error is 26% (0.53 eV; always guessing the measured median gives 15%), and it binds too strongly in 21. That misses our mark of 10%.", "A harder search from other starts, begun on another potential, was made for 19 random cases of this sort (4 slower ones, on the less symmetric faces above all, had not ended, and may do worse). It changed 1 of 18 barriers by over 0.03 eV (+0.12 eV), and 3 more had a value in only one of the searches. Rearranged structures are only met by chance, and it met one over 0.1 eV below the usual search's lowest in 4 of those cases. In one its lowest site was 0.1 eV (3%) lower.", "Thicker or wider slabs of this sort weren't tried with an adatom."], "meanings": "An adsorption energy is from the clean slab and the free atom, and is negative where the atom binds. A barrier for hopping is the highest saddle on the lowest route that was found from the adatom's lowest site to a copy of it, less that site's energy. A structure counts as rearranged, and not as a site, if an atom of the slab has left its place, or if the adatom lies over 2 Å below where it would touch the slab from above (by covalent radii).", "doubts": ["Some of these results are doubtful; see the notes after them."], "energies_eV": {"barrier for hopping, in the easiest direction": {"rev-vdW-DF2": 0.135, "r²SCAN+rVV10": 0.152, "RPBE": 0.128}, "adsorption energy": {"rev-vdW-DF2": -2.121, "r²SCAN+rVV10": -2.64, "RPBE": -1.935}}, "agreement_between_methods": ["The barrier for hopping spans 0.024 eV among these 3 methods, or 17% of their mean size.", "The adsorption energy spans 0.705 eV among these 3 methods, or 32% of their mean size.", "They agree on the sign of each energy that more than one of them gives."], "rates_per_second": {"about": "At 25, 100, 250 and 400 °C, for crossing one copy of that saddle from the site that its barrier counts from, by transition-state theory with no tunnelling or recrossing. Every method takes rev-vdW-DF2's prefactors, which treat the adatom alone, on a held slab, as a quantum harmonic oscillator. The prefactors haven't been checked against measurements, and an error of 0.1 eV in a barrier changes a rate 49-fold at 25 °C and 5.6-fold at 400 °C.", "hopping, in the easiest direction": {"prefactor": "3.1e12, 3.1e12, 3.1e12, 3.1e12 (from vibrations of 3.1, 3.1 and 7.5 THz at the site, and 3.2 and 7.4 THz across the saddle)", "note": "The barrier is under 3 kT from 250 °C in rev-vdW-DF2 and RPBE, and from 400 °C in r²SCAN+rVV10. The motion is then no longer by separate hops, and the rate is only a scale.", "rev-vdW-DF2": "1.6e10, 4.7e10, 1.6e11, 3.0e11", "r²SCAN+rVV10": "8.5e9, 2.8e10, 1.1e11, 2.3e11", "RPBE": "2.2e10, 5.8e10, 1.8e11, 3.4e11", "fastest_over_slowest": "2.5, 2.1, 1.7, 1.5"}}, "routes_in_rev-vdW-DF2": {"barrier for hopping, in the easiest direction": "Routes of this height span the whole plane. On the corrected potential one of them has 2 moves, of 1.7 and 1.7 Å, and advances by (-2.5, 1.5) Å."}, "sites_and_saddles_in_rev-vdW-DF2": {"lowest site": {"nearest_neighbours_A": "3 Ta at 2.90", "height_over_the_clean_slab's_outermost_atom_A": 2.33, "most_displaced_atom_of_the_slab": "Ta, by 0.03 Å", "adatom's_Bader_charge_e": 0.97, "adatom's_Hirshfeld_moment_muB": 0.0, "change_in_the_work_function_eV": -1.08, "atoms_around_the_adatom_A": "Mg 0.00 0.00 0.00; Ta 0.85 -1.49 -2.34; Ta 0.85 1.49 -2.34; Ta -1.72 0.00 -2.34; Ta 3.38 0.00 -2.32; Ta -1.70 -2.93 -2.32; Ta -1.70 2.93 -2.32; N 1.69 0.00 -3.79; N -0.86 -1.47 -3.79; N -0.86 1.47 -3.79"}, "saddle of the hop": {"energy_over_the_lowest_site_eV": 0.135, "nearest_neighbours_A": "1 Ta at 2.83, 1 Ta at 2.85, 1 Ta at 3.26", "height_over_the_clean_slab's_outermost_atom_A": 2.37, "most_displaced_atom_of_the_slab": "Ta, by 0.04 Å", "adatom's_Bader_charge_e": 0.95, "adatom's_Hirshfeld_moment_muB": 0.0, "change_in_the_work_function_eV": -1.09, "adatom's_rough_share_of_the_motion_along_the_path": 0.98, "atoms_around_the_adatom_A": "Mg 0.00 0.00 0.00; Ta -1.13 0.98 -2.40; Ta 1.46 -0.51 -2.39; Ta -1.10 -1.96 -2.36; Ta 1.42 2.42 -2.35; N -0.26 -0.50 -3.84"}, "other site 1": {"energy_over_the_lowest_site_eV": 0.118, "nearest_neighbours_A": "1 Ta at 2.91, 2 Ta at 2.92", "height_over_the_clean_slab's_outermost_atom_A": 2.36, "most_displaced_atom_of_the_slab": "Ta, by 0.02 Å", "adatom's_Bader_charge_e": 0.96, "adatom's_Hirshfeld_moment_muB": 0.0, "change_in_the_work_function_eV": -1.07, "atoms_around_the_adatom_A": "Mg 0.00 0.00 0.00; Ta -0.85 -1.47 -2.37; Ta -0.85 1.49 -2.37; Ta 1.72 0.01 -2.37; N 0.01 0.01 -3.83; Ta -3.36 0.01 -2.34; Ta 1.69 -2.90 -2.34; Ta 1.69 2.93 -2.34"}}, "clean_surface": {"work_function_eV": {"rev-vdW-DF2": 5.22, "r²SCAN+rVV10": 5.22, "RPBE": 4.92}, "top_layer's_d_band_centre_from_the_Fermi_level_eV": {"rev-vdW-DF2": {"Ta": 1.27}}, "largest_Hirshfeld_moment_of_an_atom_muB": {"rev-vdW-DF2": 0.0, "r²SCAN+rVV10": 0.32, "RPBE": 0.0}}, "free_atom": {"moment_muB": {"rev-vdW-DF2": 0.0, "r²SCAN+rVV10": 0.0, "RPBE": 0.0}}, "notes_on_the_results": {"doubts": ["For the clean slab, the program warned in r²SCAN+rVV10 that a lower magnetic order may exist.", "For the clean slab, the program warned in r²SCAN+rVV10 that it couldn't confirm the electronic state as the lowest.", "The clean slab is magnetic in r²SCAN+rVV10 (up to 0.32 μB on an atom), but not in rev-vdW-DF2 and RPBE. That magnetism may be an error of the functional, which its values then carry."]}, "run_times": ["r²SCAN+rVV10 relaxation of a clean slab (84 atoms): 3,736 s on 16 vCPUs (AMD EPYC).", "rev-vdW-DF2 relaxation of a clean slab, 2 runs (84 atoms): 76 to 416 s each on 16 vCPUs (AMD EPYC).", "search for sites and paths on the learned potential PET-MAD-S v1.6.0 (85 atoms): 110 s on 8 vCPUs (AMD EPYC).", "rev-vdW-DF2 single points that steer the search in the DFT code, 2 runs (85 atoms): 135 to 285 s each on 16 vCPUs (Intel Xeon, Intel Xeon Platinum 8488C).", "search for sites and paths on the learned potential PET-OMAD-S v1.0.0, corrected to the DFT points so far, 4 runs (85 atoms): 101 to 219 s each on 8 vCPUs (AMD EPYC).", "rev-vdW-DF2 points that settle a minimum, and its search for lower states, in the DFT code, 2 runs (85 atoms): 446 to 524 s each on 16 vCPUs (AMD EPYC).", "rev-vdW-DF2 points that settle a saddle, and its search for lower states, in the DFT code (85 atoms): 632 s on 16 vCPUs (AMD EPYC).", "rev-vdW-DF2 single point of a clean slab, with the search for lower states, in the DFT code (84 atoms): 363 s on 16 vCPUs (AMD EPYC).", "rev-vdW-DF2 states of a free atom in the DFT code (1 atoms): 17 s on 8 vCPUs (AMD EPYC).", "rev-vdW-DF2 single points for the adatom's vibrations in the DFT code, 2 runs (85 atoms): 418 to 476 s each on 16 vCPUs (Intel Xeon).", "r²SCAN+rVV10 single point of a clean slab, with the search for lower states, in the DFT code (84 atoms): 2,567 s on 16 vCPUs (AMD EPYC).", "r²SCAN+rVV10 states of a free atom in the DFT code (1 atoms): 47 s on 8 vCPUs (AMD EPYC).", "r²SCAN+rVV10 points that settle a minimum, and its search for lower states, in the DFT code, 2 runs (85 atoms): 2,219 to 3,896 s each on 16 vCPUs (Intel Xeon, Intel Xeon 6975P-C).", "r²SCAN+rVV10 points that settle a saddle, and its search for lower states, in the DFT code (85 atoms): 2,420 s on 16 vCPUs (AMD EPYC).", "RPBE relaxation of a clean slab, 2 runs (84 atoms): 134 to 441 s each on 16 vCPUs (AMD EPYC).", "RPBE single point of a clean slab, with the search for lower states, in the DFT code (84 atoms): 514 s on 16 vCPUs (AMD EPYC).", "RPBE states of a free atom in the DFT code (1 atoms): 10 s on 8 vCPUs (AMD EPYC).", "RPBE points that settle a minimum, and its search for lower states, in the DFT code, 2 runs (85 atoms): 999 to 1,592 s each on 16 vCPUs (AMD EPYC, Intel Xeon).", "RPBE points that settle a saddle, and its search for lower states, in the DFT code (85 atoms): 994 s on 16 vCPUs (Intel Xeon)."]}